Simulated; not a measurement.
{"formula": "C22H18CoN2O10", "space_group": "P-1", "property": "electric field gradients and quadrupole couplings", "method": {"name": "r²SCAN+rVV10", "program": "dft", "known_error": "In our tests on 74 crystals, none a known magnet or with a U, 83 quadrupole couplings lay typically 10% from the measured ones, but small ones can be far off, and in four salts with nearly degenerate d orbitals Fe's Mössbauer splittings were mostly 1.6 to 3 times too large."}, "notes": ["The gradients are for atoms at rest. Vzz is the tensor's principal value of largest size. A coupling is the size of eQVzz/h, for the isotope's tabulated quadrupole moment Q (Stone, IAEA, INDC(NDS)-0833, 2021). A site's number counts its element's sites in the structure's order.", "The gradients are those of the magnetic state, whose order, uneven filling of the orbitals or slight distortion can give a site a gradient or an asymmetry that the structure's symmetry forbids. Where it makes a site's atoms differ, the largest is given. An NQR line leaves out the hyperfine field of that order, which would split it.", "Our tests had no ²H, and no ¹⁴N in a molecule. Where water or a CH₃, NH₃ or NH₄ group turns, a measured coupling is an average, and can be far smaller.", "The remaining notes are on the crystal's structure and ground state.", "Without a U, the gap in r²SCAN+rVV10 of a compound with moments on an open d shell can be several times too narrow.", "r²SCAN+rVV10 can choose the wrong magnetic order, or give one to a crystal that really has none."], "caution": "Some of these results are doubtful; see the notes after them.", "structure": {"cell": {"a": 6.819, "b": 8.277, "c": 8.916, "alpha": 104.71, "beta": 90.8, "gamma": 103.54}, "sites": [["N", "2i", 0.028, 0.8465, 0.153], ["H", "2i", 0.0715, 0.6732, 0.6242], ["H", "2i", 0.1131, 0.388, 0.9968], ["H", "2i", 0.1232, 0.554, 0.8029], ["H", "2i", 0.156, 0.0665, 0.3231], ["H", "2i", 0.1765, 0.9205, 0.5302], ["H", "2i", 0.3138, 0.863, 0.8867], ["H", "2i", 0.3081, 0.0237, 0.8248], ["H", "2i", 0.4292, 0.1843, 0.4366], ["H", "2i", 0.4458, 0.6626, 0.049], ["Co", "1a", 0, 0, 0], ["C", "2i", 0.0265, 0.5856, 0.509], ["C", "2i", 0.0278, 0.6683, 0.3836], ["C", "2i", 0.0489, 0.325, 0.8789], ["C", "2i", 0.0531, 0.417, 0.7693], ["C", "2i", 0.1038, 0.9282, 0.2992], ["C", "2i", 0.1099, 0.8459, 0.4152], ["C", "2i", 0.3863, 0.2872, 0.1799], ["C", "2i", 0.4491, 0.4028, 0.343], ["C", "2i", 0.4576, 0.3232, 0.4619], ["C", "2i", 0.4948, 0.5835, 0.383], ["C", "2i", 0.4965, 0.315, 0.7335], ["O", "2i", 0.2006, 0.2219, 0.1497], ["O", "2i", 0.2236, 0.9305, 0.8614], ["O", "2i", 0.4185, 0.5933, 0.1287], ["O", "2i", 0.4139, 0.1608, 0.7023], ["O", "2i", 0.4762, 0.7415, 0.9096]], "relaxed_in": "r²SCAN+rVV10", "starting_structure": "a measured one from the Crystallography Open Database"}, "values": {"sites": {"N": {"Vzz_1e21_V_per_m2": -6.8, "asymmetry": 0.19, "isotope": "14N", "quadrupole_coupling_size_MHz": 3.36, "highest_NQR_line_MHz": 2.68}, "H1": {"Vzz_1e21_V_per_m2": 2.71, "asymmetry": 0.09, "isotope": "2H", "quadrupole_coupling_size_MHz": 0.188, "highest_NQR_line_MHz": 0.145}, "H2": {"Vzz_1e21_V_per_m2": 2.77, "asymmetry": 0.06, "isotope": "2H", "quadrupole_coupling_size_MHz": 0.192, "highest_NQR_line_MHz": 0.147}, "H3": {"Vzz_1e21_V_per_m2": 2.85, "asymmetry": 0.08, "isotope": "2H", "quadrupole_coupling_size_MHz": 0.197, "highest_NQR_line_MHz": 0.151}, "H4": {"Vzz_1e21_V_per_m2": 2.82, "asymmetry": 0.06, "isotope": "2H", "quadrupole_coupling_size_MHz": 0.195, "highest_NQR_line_MHz": 0.149}, "H5": {"Vzz_1e21_V_per_m2": 2.79, "asymmetry": 0.06, "isotope": "2H", "quadrupole_coupling_size_MHz": 0.193, "highest_NQR_line_MHz": 0.148}, "H6": {"Vzz_1e21_V_per_m2": 3.35, "asymmetry": 0.14, "isotope": "2H", "quadrupole_coupling_size_MHz": 0.231, "highest_NQR_line_MHz": 0.182}, "H7": {"Vzz_1e21_V_per_m2": 3.47, "asymmetry": 0.13, "isotope": "2H", "quadrupole_coupling_size_MHz": 0.24, "highest_NQR_line_MHz": 0.188}, "H8": {"Vzz_1e21_V_per_m2": 2.82, "asymmetry": 0.06, "isotope": "2H", "quadrupole_coupling_size_MHz": 0.195, "highest_NQR_line_MHz": 0.149}, "H9": {"Vzz_1e21_V_per_m2": 2.32, "asymmetry": 0.11, "isotope": "2H", "quadrupole_coupling_size_MHz": 0.161, "highest_NQR_line_MHz": 0.125}, "Co": {"Vzz_1e21_V_per_m2": -16.3, "asymmetry": 0.18, "Vzz_axis": "at 89° to its shortest bond (to O)", "isotope": "59Co", "quadrupole_coupling_size_MHz": 165, "highest_NQR_line_MHz": 35.3}, "C1": {"Vzz_1e21_V_per_m2": 3.03, "asymmetry": 0.48}, "C2": {"Vzz_1e21_V_per_m2": 3.63, "asymmetry": 0.19}, "C3": {"Vzz_1e21_V_per_m2": 3.07, "asymmetry": 0.88}, "C4": {"Vzz_1e21_V_per_m2": 2.83, "asymmetry": 0.08}, "C5": {"Vzz_1e21_V_per_m2": 3.15, "asymmetry": 0.79}, "C6": {"Vzz_1e21_V_per_m2": 3.02, "asymmetry": 0.07}, "C7": {"Vzz_1e21_V_per_m2": 3.69, "asymmetry": 0.23}, "C8": {"Vzz_1e21_V_per_m2": 2.79, "asymmetry": 0.22}, "C9": {"Vzz_1e21_V_per_m2": 3.04, "asymmetry": 0.1}, "C10": {"Vzz_1e21_V_per_m2": 2.12, "asymmetry": 0.55}, "C11": {"Vzz_1e21_V_per_m2": 3.58, "asymmetry": 0.78}, "O1": {"Vzz_1e21_V_per_m2": -12.9, "asymmetry": 0.53, "isotope": "17O", "quadrupole_coupling_size_MHz": 7.99, "highest_NQR_line_MHz": 2.29}, "O2": {"Vzz_1e21_V_per_m2": -13.3, "asymmetry": 0.68, "isotope": "17O", "quadrupole_coupling_size_MHz": 8.2, "highest_NQR_line_MHz": 2.29}, "O3": {"Vzz_1e21_V_per_m2": 12.4, "asymmetry": 0.23, "isotope": "17O", "quadrupole_coupling_size_MHz": 7.67, "highest_NQR_line_MHz": 2.28}, "O4": {"Vzz_1e21_V_per_m2": -13.9, "asymmetry": 0.25, "isotope": "17O", "quadrupole_coupling_size_MHz": 8.61, "highest_NQR_line_MHz": 2.55}, "O5": {"Vzz_1e21_V_per_m2": -13.8, "asymmetry": 0.56, "isotope": "17O", "quadrupole_coupling_size_MHz": 8.56, "highest_NQR_line_MHz": 2.43}}}, "ground_state": {"method": "r²SCAN+rVV10", "program": "dft", "energy_above_hull_meV_per_atom": 185, "magnetic_order": "ferromagnetic", "kind_of_order_is_decided_in_this_method": false}, "notes_on_the_results": {"notes": ["By Löwdin's projections, Co's d orbitals hold 7.24 electrons, and dxy + dx²−y² − (dxz + dyz)/2 − dz² is −0.50, with z along the axis of Vzz. These counts move charge from anions to cations, so they compare only between sites with like neighbours, and to about 0.03 electron. A positive imbalance makes Vzz more positive, but uneven p orbitals, which aren't counted, often outweigh it.", "Where the asymmetry is near 1, Vzz's sign and axis say little.", "The remaining notes are on the crystal's structure and ground state.", "The magnetic order is undecided, since the lowest states are too close to rank with confidence."]}, "run_times": {"this_property": ["r²SCAN+rVV10 single point with electric field gradients (53 atoms, 96 k-points, spin-polarised): 2.4 min on 16 vCPUs (AMD EPYC).", "r²SCAN+rVV10 single point (53 atoms, 96 k-points, spin-polarised): 2.6 min on 16 vCPUs (AMD EPYC).", "Together these used 80 vCPU-minutes."]}}